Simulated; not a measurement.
{"formula": "Y4Zr3O12", "space_group": "P-1", "property": "infrared spectrum", "method": {"name": "r²SCAN, from the harmonic vibrations at Γ and the Born charges", "program": "dft", "known_error": "In our tests of r²SCAN on 200 measured infrared and Raman lines of 41 crystals, half of the frequencies were within 1.6% and nine in ten within 7%, soft ones worst, but no intensity was compared with a measurement."}, "notes": ["By symmetry, the optical modes are 27Ag, seen in Raman spectra alone; and 27Au, seen in infrared spectra alone.", "The lines are at their harmonic, transverse frequencies. Stability away from Γ wasn't calculated. Only some are described one by one, mostly the strongest. Intensities are areas, averaged over directions and for a mole of the formula as it's written. A relative one has the largest as 100, and is null where symmetry forbids the line. Only the main shares of the kinetic energy are given. A line with no motion named may still stretch bonds.", "The remaining notes are on the crystal's structure and ground state.", "The gap in r²SCAN is typically 20 to 30% too narrow, by our tests."], "values": {"infrared_active_lines": 27, "strongest_line_cm-1": 340, "its_intensity_km_per_mol": 2915, "total_intensity_km_per_mol": 20083, "highest_polar_longitudinal_frequency_cm-1": 715, "lines": [{"frequency_cm-1": 118, "symmetry": "Au", "relative_intensity": 4, "raman_active": false, "kinetic_energy": "O 46%, Zr 36%, Y 18%"}, {"frequency_cm-1": 278, "symmetry": "Au", "relative_intensity": 64, "raman_active": false, "kinetic_energy": "O 48%, Zr 28%, Y 24%"}, {"frequency_cm-1": 287, "symmetry": "Au", "relative_intensity": 63, "raman_active": false, "kinetic_energy": "Zr 40%, O 33%, Y 27%"}, {"frequency_cm-1": 333, "symmetry": "Au", "relative_intensity": 50, "raman_active": false, "kinetic_energy": "O 86%"}, {"frequency_cm-1": 340, "symmetry": "Au", "relative_intensity": 100, "raman_active": false, "kinetic_energy": "O 80%, Y 15%"}, {"frequency_cm-1": 348, "symmetry": "Au", "relative_intensity": 52, "raman_active": false, "kinetic_energy": "O 83%, Zr 16%"}, {"frequency_cm-1": 377, "symmetry": "Au", "relative_intensity": 63, "raman_active": false, "kinetic_energy": "O 81%, Zr 16%"}, {"frequency_cm-1": 397, "symmetry": "Au", "relative_intensity": 43, "raman_active": false, "kinetic_energy": "O 91%"}, {"frequency_cm-1": 423, "symmetry": "Au", "relative_intensity": 41, "raman_active": false, "kinetic_energy": "O 89%", "motion": "stretches Zr–O"}, {"frequency_cm-1": 718, "symmetry": "Ag", "relative_intensity": null, "raman_active": true, "kinetic_energy": "O 99%", "motion": "stretches Zr–O"}], "all_absorbing_lines_cm-1": [118, 139, 152, 161, 182, 211, 218, 223, 246, 278, 287, 294, 333, 340, 348, 354, 377, 388, 397, 418, 423, 488, 509, 527, 565, 574, 660], "their_relative_intensities": [4, 13, 1, 2, 4, 19, 19, 12, 17, 64, 63, 9, 50, 100, 52, 27, 63, 22, 43, 0, 41, 8, 24, 3, 6, 11, 11]}, "structure": {"cell": {"a": 6.318, "b": 6.37, "c": 6.552, "alpha": 99.88, "beta": 98.48, "gamma": 99.61}, "sites": [["Y", "2i", 0.3027, 0.1345, 0.6097], ["Y", "2i", 0.3871, 0.6996, 0.8659], ["Zr", "1a", 0, 0, 0], ["Zr", "2i", 0.1518, 0.6025, 0.3301], ["O", "2i", 0.0224, 0.6787, 0.8824], ["O", "2i", 0.0787, 0.9126, 0.3046], ["O", "2i", 0.1716, 0.4303, 0.5747], ["O", "2i", 0.3138, 0.0662, 0.9406], ["O", "2i", 0.4113, 0.8115, 0.5656], ["O", "2i", 0.4137, 0.5837, 0.1795]], "relaxed_in": "r²SCAN", "starting_structure": "a calculated one from the Materials Project"}, "ground_state": {"method": "r²SCAN", "program": "dft", "energy_above_hull_meV_per_atom": 0, "magnetic_order": "none"}, "notes_on_the_results": {"notes": ["The Born charges, as means over directions and each element's atoms, are 3.81 for Y, 5.19 for Zr and −2.57 for O."]}, "run_times": {"this_property": ["r²SCAN DFPT Γ-point phonons, permittivity and Born charges with their ground state (19 atoms, 48 k-points, 4×4×4 k-mesh for the field's response in a reduced basis): 25 min on 16 vCPUs (AMD EPYC)."]}}